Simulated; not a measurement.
{"series": "Co(CH2CHCH2)(CO)* → Co(CH2CHCH2)* + CO*, on the clean faces of conductors", "what_changes": "the face", "about": "These values are gathered from the members' own records, and the series may have further members that aren't given here. A pair of members is compared in the methods that have both. The methods disagree on it if two put it in opposite orders, each by more than any stated margin, and it's otherwise too close to tell if one is within that margin. Signs are counted likewise. A percentage is null where the mean size is within the margin. Agreement between methods doesn't show that they're right.", "quantities": [{"quantity": "the reaction's energy, in eV", "methods_and_checks": ["Plane-wave PAW DFT. rev-vdW-DF2 made the structures and vibrations, from starts that learned potentials proposed, and r²SCAN+rVV10, optB88-vdW and RPBE are single points on those structures. optB88-vdW is close kin to rev-vdW-DF2, so their agreement shows little, and RPBE has no dispersion, so it binds large fragments too weakly. A star marks what is adsorbed. Each fragment is alone in its cell on a clean face, where a film that grows is crowded and rough. Energies are electronic, with no zero-point energy unless they say so. Against 9 binding energies of H, O and small molecules on Ru, Rh and Ir, derived from measurements, the mean absolute error was 0.33 eV (29% of the mean size) in rev-vdW-DF2, 0.49 (43%) in r²SCAN+rVV10, 0.33 (29%) in optB88-vdW and 0.29 (25%) in RPBE. In rev-vdW-DF2, all of them were too strong. RPBE's error is mostly that of NH₃ and two alkanes, which it binds too weakly or not at all. In rev-vdW-DF2, 7 differences between them of over 0.2 eV (0.61 on average) were 25% off, and 100% had the right sign. So rev-vdW-DF2 missed our pass mark (0.2 eV and 25%, with differences under 50% off and 85% right in sign). Trends between faces are barely tested. No measured case had a halogen, a precursor or a large ligand, or was on Mo or a compound. In all 26 whole reactions that were checked against tabulated enthalpies (of metal halides, carbonyls and RuO₄), all four methods put the way from the gaseous precursor to the film too far uphill, by a mean 1.6 to 1.9 eV a molecule (47% to 57% of the mean size). Their spread doesn't show this error, and how it's shared among the steps is unknown."], "members": [{"member": "Co(0001)", "rev-vdW-DF2": 0.12, "r²SCAN+rVV10": 0.24, "optB88-vdW": 0.09, "RPBE": 0.06}, {"member": "CoAl(110)", "note": "Co(CH2CHCH2)* has a moment, but r²SCAN+rVV10 would make the whole slab a magnet. So that method ran without spin, and its energy includes rev-vdW-DF2's change with spin, of -0.08 eV. Co(CH2CHCH2)* had the program's warning on its electronic state: lower energy magnetic state.", "rev-vdW-DF2": -0.24, "r²SCAN+rVV10": -0.17, "optB88-vdW": -0.43, "RPBE": -1.04}, {"member": "CoSi(100)", "rev-vdW-DF2": -0.12, "r²SCAN+rVV10": -0.2, "optB88-vdW": -0.16, "RPBE": -0.27}, {"member": "CoSi₂(110)", "rev-vdW-DF2": -1.06, "r²SCAN+rVV10": -0.98, "optB88-vdW": -1.03, "RPBE": -1.06}, {"member": "CoSi₂(111)", "rev-vdW-DF2": -0.35, "r²SCAN+rVV10": -0.45, "optB88-vdW": -0.34, "RPBE": -0.6}], "agreement": {"margin": 0.05, "all methods but RPBE": {"on_each_member's_sign": {"agree": 5, "disagree": 0}, "on_each_pair's_order": {"agree": 8, "disagree": 1, "too_close_to_tell": 1}}, "all methods": {"on_each_member's_sign": {"agree": 5, "disagree": 0}, "on_each_pair's_order": {"agree": 7, "disagree": 1, "too_close_to_tell": 2}}, "r²SCAN+rVV10 against rev-vdW-DF2": {"on_each_member's_sign": {"agree": 5, "disagree": 0}, "on_each_pair's_order": {"agree": 9, "disagree": 0, "too_close_to_tell": 1}, "mean_difference": 0.018, "mean_absolute_difference_as_percent_of_the_mean_size": 23.8, "mean_absolute_difference_in_changes_between_members_as_percent_of_their_mean_size": 23.2}, "optB88-vdW against rev-vdW-DF2": {"on_each_member's_sign": {"agree": 5, "disagree": 0}, "on_each_pair's_order": {"agree": 9, "disagree": 1}, "mean_difference": -0.044, "mean_absolute_difference_as_percent_of_the_mean_size": 15.9, "mean_absolute_difference_in_changes_between_members_as_percent_of_their_mean_size": 18.9}, "RPBE against rev-vdW-DF2": {"on_each_member's_sign": {"agree": 5, "disagree": 0}, "on_each_pair's_order": {"agree": 8, "disagree": 1, "too_close_to_tell": 1}, "mean_difference": -0.252, "mean_absolute_difference_as_percent_of_the_mean_size": 66.7, "mean_absolute_difference_in_changes_between_members_as_percent_of_their_mean_size": 69.1}}}, {"quantity": "the barrier, as the rise from the reactants to the highest of them, the top and the products, in eV", "methods_and_checks": ["Plane-wave PAW DFT. rev-vdW-DF2 made the structures and vibrations, from starts that learned potentials proposed, and r²SCAN+rVV10, optB88-vdW and RPBE are single points on those structures. optB88-vdW is close kin to rev-vdW-DF2, so their agreement shows little, and RPBE has no dispersion, so it binds large fragments too weakly. A star marks what is adsorbed. Each fragment is alone in its cell on a clean face, where a film that grows is crowded and rough. Energies are electronic, with no zero-point energy unless they say so. Against 15 barriers of small molecules on Ru, Rh, Ir and NiAl, derived from measurements (three are those of functionals that match molecular beams, one of them RPBE), the mean absolute error was 0.41 eV (46% of the mean size) in rev-vdW-DF2, 0.50 (55%) in r²SCAN+rVV10, 0.35 (39%) in optB88-vdW and 0.16 (18%) in RPBE. On average rev-vdW-DF2 put the 7 from the gas 0.56 eV (77%) too low, the 5 splittings on the surface 0.29 eV (31%) too low and the 3 recombinations 0.28 eV (22%) too high. In rev-vdW-DF2, 29 differences between them of over 0.2 eV (0.87 on average) were 58% off, and 86% had the right sign. So rev-vdW-DF2 missed our pass mark (0.2 eV and 25%, with differences under 50% off and 85% right in sign). RPBE met it. Trends between faces are barely tested. No measured case had a halogen, a precursor or a large ligand, or was on Mo or a silicide. In all 26 whole reactions that were checked against tabulated enthalpies (of metal halides, carbonyls and RuO₄), all four methods put the way from the gaseous precursor to the film too far uphill, by a mean 1.6 to 1.9 eV a molecule (47% to 57% of the mean size). Their spread doesn't show this error, and how it's shared among the steps is unknown."], "members": [{"member": "Co(0001)", "rev-vdW-DF2": 0.13, "r²SCAN+rVV10": 0.26, "optB88-vdW": 0.1, "RPBE": 0.12}, {"member": "CoAl(110)", "note": "Co(CH2CHCH2)* has a moment, but r²SCAN+rVV10 would make the whole slab a magnet. So that method ran without spin, and its energy includes rev-vdW-DF2's change with spin, of -0.08 eV. Co(CH2CHCH2)* had the program's warning on its electronic state: lower energy magnetic state. The top has a moment, but r²SCAN+rVV10 would make the whole slab a magnet. So that method ran without spin, and its energy includes rev-vdW-DF2's change with spin, of -0.15 eV. The top had the program's warning on its electronic state: unconfirmed state. ", "optB88-vdW": 0.3, "RPBE": 0.05}, {"member": "CoSi(100)", "rev-vdW-DF2": 0.35, "r²SCAN+rVV10": 0.32, "optB88-vdW": 0.28, "RPBE": 0.23}, {"member": "CoSi₂(110)", "rev-vdW-DF2": 0.13, "r²SCAN+rVV10": 0.28, "optB88-vdW": 0.21, "RPBE": 0.27}, {"member": "CoSi₂(111)", "rev-vdW-DF2": 0.42, "r²SCAN+rVV10": 0.38, "optB88-vdW": 0.42}]}]}